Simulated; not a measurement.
{"material": "amorphous Sc₀.₈Zr₀.₂O₁.₆ on 4H-SiC", "family": "amorphous insulators on GaN and silicon carbide", "design": {"channel": "4H-SiC", "host": "Sc", "guest": "Zr", "share": 0.2, "nitrogen": 0}, "what": "one periodic stack of amorphous Sc₀.₈Zr₀.₂O₁.₆ and 4H-SiC(0001), with two interfaces", "formula": "Sc32Zr8C120H24O76Si120", "method": "Quenched from the melt with the learned potential PET-MAD, and partly relaxed in r²SCAN with the channel's inner planes held. The barriers use this stack's line-up, HSE06 edges for the channel, and dielectric-dependent PBE0 edges for the vibrating glass. The channel is two mirrored halves, whose backs are capped with hydrogen and face each other across a gap.", "check_against_measurements": {"summary": "Barriers for holes were compared with 18 photoemission values from three groups, mostly of simple oxides on GaN. A change of insulator within one group's values was 0.63 eV off, against 1.03 eV for predicting no change, but among the metal oxides alone it was hardly better than predicting no change. Barriers for electrons failed the same check (1.6 eV off, no better than no change), and oxynitrides, the interface's own dipole and the other properties are unchecked.", "properties": {"barrier for holes": {"bar": "missed, with an error in a change of 0.63 eV, where 0.5 was allowed and predicting no change gives 1.03", "least_change_taken_as_resolved": "0.65 eV"}}, "failed": {"barrier for electrons": "an error in a change of 1.63 eV, against a bar of 0.50 and 1.60 for predicting no change"}}, "known_limit": "Against 12 measured cases on GaN and SiC, ten of this method's conduction edges were within about 0.8 eV, as often high as low. MgO's was about 3 eV too low, and that of an oxide of Al and Ti 1.5 eV too high. So a change in the barrier for electrons between insulators was no better than predicting none.", "caveats": ["By our own rule, a cell is partly crystallised if its cations' strongest Bragg peak is over half a perfect crystal's. Glassy ones have 0.15 to 0.4 of it, and some lie between.", "The hybrid's gaps of these glasses can miss those of real films by about 2 eV either way. Silica's is 9.9 eV against a measured 8.9 (Afanas'ev and Stesmans, 2000), and MgO's barriers on GaN are 2.3 eV for holes and 0.1 for electrons, against a measured 1.2 and 2.8 (Supardan and colleagues, 2019)."], "quench_ps": 13.8, "partly_crystallised": false, "strongest_bragg_peak_of_the_cations": 0.236, "barriers_ev": {"electrons": 0.697, "holes": 1.914}, "r2scan_gap_at_one_k_point_ev": 2.789, "largest_force_left_ev_angstrom": 0.076, "structure_from_learned_potential": {"lattice_angstrom": [[9.228, 5.328, 0.0], [-9.228, 5.328, 0.0], [0.0, 0.0, 46.493]], "sites_fractional": [["Si", 0.0012, 0.5019, 0.588], ["Si", 0.1675, 0.8337, 0.5899], ["Si", 0.9994, 0.0009, 0.5894], ["Si", 0.1655, 0.3343, 0.5893], ["Si", 0.3352, 0.6682, 0.5888], ["Si", 0.3338, 0.166, 0.5916], ["Si", 0.4983, 0.4998, 0.5902], ["Si", 0.6662, 0.8345, 0.5893], ["Si", 0.5013, 0.0004, 0.5894], ["Si", 0.6681, 0.3349, 0.5905], ["Si", 0.8321, 0.6664, 0.5905], ["Si", 0.8328, 0.17, 0.5879], ["C", 0.1684, 0.6686, 0.5759], ["C", 0.3332, 0.0005, 0.5768], ["C", 0.1678, 0.1667, 0.5766], ["C", 0.334, 0.501, 0.5759], ["C", 0.5009, 0.8342, 0.5756], ["C", 0.5, 0.3333, 0.5772], ["C", 0.6661, 0.6667, 0.5768], ["C", 0.8329, 0.0013, 0.5759], ["C", 0.6656, 0.1687, 0.5758], ["C", 0.833, 0.5013, 0.5762], ["C", 0.9995, 0.8327, 0.5767], ["C", 0.0001, 0.3351, 0.5751], ["Si", 0.1671, 0.6672, 0.5351], ["Si", 0.333, 0.0003, 0.5357], ["Si", 0.1673, 0.1666, 0.5357], ["Si", 0.3336, 0.5001, 0.5353], ["Si", 0.5002, 0.8334, 0.5351], ["Si", 0.4998, 0.3331, 0.5359], ["Si", 0.6665, 0.6665, 0.5356], ["Si", 0.8333, 0.0002, 0.5352], ["Si", 0.6661, 0.1672, 0.5352], ["Si", 0.8329, 0.5003, 0.5354], ["Si", 0.9999, 0.8331, 0.5356], ["Si", 0.0001, 0.3336, 0.5349], ["C", 0.1667, 0.5, 0.5218], ["C", 0.3333, 0.8333, 0.5218], ["C", 0.1667, 1.0, 0.5218], ["C", 0.3333, 0.3333, 0.5218], ["C", 0.5, 0.6667, 0.5218], ["C", 0.5, 0.1667, 0.5218], ["C", 0.6667, 0.5, 0.5218], ["C", 0.8333, 0.8333, 0.5218], ["C", 0.6667, 1.0, 0.5218], ["C", 0.8333, 0.3333, 0.5218], ["C", 0.0, 0.6667, 0.5218], ["C", 0.0, 0.1667, 0.5218], ["Si", 0.1667, 0.5, 0.4811], ["Si", 0.3333, 0.8333, 0.4811], ["Si", 0.1667, 1.0, 0.4811], ["Si", 0.3333, 0.3333, 0.4811], ["Si", 0.5, 0.6667, 0.4811], ["Si", 0.5, 0.1667, 0.4811], ["Si", 0.6667, 0.5, 0.4811], ["Si", 0.8333, 0.8333, 0.4811], ["Si", 0.6667, 1.0, 0.4811], ["Si", 0.8333, 0.3333, 0.4811], ["Si", 0.0, 0.6667, 0.4811], ["Si", 0.0, 0.1667, 0.4811], ["C", 0.1667, 0.6667, 0.4676], ["C", 0.3333, 0.0, 0.4676], ["C", 0.1667, 0.1667, 0.4676], ["C", 0.3333, 0.5, 0.4676], ["C", 0.5, 0.8333, 0.4676], ["C", 0.5, 0.3333, 0.4676], ["C", 0.6667, 0.6667, 0.4676], ["C", 0.8333, 0.0, 0.4676], ["C", 0.6667, 0.1667, 0.4676], ["C", 0.8333, 0.5, 0.4676], ["C", 0.0, 0.8333, 0.4676], ["C", 0.0, 0.3333, 0.4676], ["Si", 0.1667, 0.6667, 0.4269], ["Si", 0.3333, 0.0, 0.4269], ["Si", 0.1667, 0.1667, 0.4269], ["Si", 0.3333, 0.5, 0.4269], ["Si", 0.5, 0.8333, 0.4269], ["Si", 0.5, 0.3333, 0.4269], ["Si", 0.6667, 0.6667, 0.4269], ["Si", 0.8333, 0.0, 0.4269], ["Si", 0.6667, 0.1667, 0.4269], ["Si", 0.8333, 0.5, 0.4269], ["Si", 0.0, 0.8333, 0.4269], ["Si", 0.0, 0.3333, 0.4269], ["C", 1.0, 0.5, 0.4135], ["C", 0.1667, 0.8333, 0.4135], ["C", 0.0, 0.0, 0.4135], ["C", 0.1667, 0.3333, 0.4135], ["C", 0.3333, 0.6667, 0.4135], ["C", 0.3333, 0.1667, 0.4135], ["C", 0.5, 0.5, 0.4135], ["C", 0.6667, 0.8333, 0.4135], ["C", 0.5, 1.0, 0.4135], ["C", 0.6667, 0.3333, 0.4135], ["C", 0.8333, 0.6667, 0.4135], ["C", 0.8333, 0.1667, 0.4135], ["Si", 1.0, 0.5, 0.3728], ["Si", 0.1667, 0.8333, 0.3728], ["Si", 0.0, 0.0, 0.3728], ["Si", 0.1667, 0.3333, 0.3728], ["Si", 0.3333, 0.6667, 0.3728], ["Si", 0.3333, 0.1667, 0.3728], ["Si", 0.5, 0.5, 0.3728], ["Si", 0.6667, 0.8333, 0.3728], ["Si", 0.5, 1.0, 0.3728], ["Si", 0.6667, 0.3333, 0.3728], ["Si", 0.8333, 0.6667, 0.3728], ["Si", 0.8333, 0.1667, 0.3728], ["C", 0.1667, 0.6667, 0.3592], ["C", 0.3333, 0.0, 0.3592], ["C", 0.1667, 0.1667, 0.3592], ["C", 0.3333, 0.5, 0.3592], ["C", 0.5, 0.8333, 0.3592], ["C", 0.5, 0.3333, 0.3592], ["C", 0.6667, 0.6667, 0.3592], ["C", 0.8333, 0.0, 0.3592], ["C", 0.6667, 0.1667, 0.3592], ["C", 0.8333, 0.5, 0.3592], ["C", 0.0, 0.8333, 0.3592], ["C", 0.0, 0.3333, 0.3592], ["H", 0.1667, 0.6667, 0.3362], ["H", 0.3333, 0.0, 0.3362], ["H", 0.1667, 0.1667, 0.3362], ["H", 0.3333, 0.5, 0.3362], ["H", 0.5, 0.8333, 0.3362], ["H", 0.5, 0.3333, 0.3362], ["H", 0.6667, 0.6667, 0.3362], ["H", 0.8333, 0.0, 0.3362], ["H", 0.6667, 0.1667, 0.3362], ["H", 0.8333, 0.5, 0.3362], ["H", 0.0, 0.8333, 0.3362], ["H", 0.0, 0.3333, 0.3362], ["Si", 0.9984, 0.502, 0.9976], ["Si", 0.1652, 0.8359, 0.9997], ["Si", 0.995, 0.0038, 0.0004], ["Si", 0.164, 0.3359, 0.9986], ["Si", 0.332, 0.6689, 0.0011], ["Si", 0.3293, 0.1669, 0.9987], ["Si", 0.4984, 0.5027, 0.9999], ["Si", 0.6636, 0.8337, 0.9992], ["Si", 0.4977, 0.0002, 0.0024], ["Si", 0.6641, 0.331, 1.0], ["Si", 0.8294, 0.6665, 0.9968], ["Si", 0.8289, 0.1668, 0.0002], ["C", 0.1637, 0.6682, 0.0131], ["C", 0.3303, 0.002, 0.0136], ["C", 0.1653, 0.1697, 0.0128], ["C", 0.3305, 0.5004, 0.0131], ["C", 0.4984, 0.8337, 0.0143], ["C", 0.4971, 0.3331, 0.0125], ["C", 0.6662, 0.6676, 0.0129], ["C", 0.8292, 0.0009, 0.0137], ["C", 0.6648, 0.1673, 0.0144], ["C", 0.8311, 0.5007, 0.0118], ["C", 0.9967, 0.8343, 0.012], ["C", 0.9979, 0.335, 0.0125], ["Si", 0.1658, 0.6668, 0.0539], ["Si", 0.3324, 0.0004, 0.0543], ["Si", 0.1667, 0.1675, 0.0538], ["Si", 0.3327, 0.4997, 0.054], ["Si", 0.5, 0.8331, 0.0546], ["Si", 0.4995, 0.3332, 0.0537], ["Si", 0.6671, 0.6669, 0.0536], ["Si", 0.8325, 1.0, 0.0542], ["Si", 0.6669, 0.1671, 0.0546], ["Si", 0.8331, 0.5005, 0.0533], ["Si", 0.9989, 0.8329, 0.0535], ["Si", 0.9999, 0.3339, 0.0536], ["C", 0.1667, 0.5, 0.0676], ["C", 0.3333, 0.8333, 0.0676], ["C", 0.1667, 1.0, 0.0676], ["C", 0.3333, 0.3333, 0.0676], ["C", 0.5, 0.6667, 0.0676], ["C", 0.5, 0.1667, 0.0676], ["C", 0.6667, 0.5, 0.0676], ["C", 0.8333, 0.8333, 0.0676], ["C", 0.6667, 1.0, 0.0676], ["C", 0.8333, 0.3333, 0.0676], ["C", 0.0, 0.6667, 0.0676], ["C", 0.0, 0.1667, 0.0676], ["Si", 0.1667, 0.5, 0.1083], ["Si", 0.3333, 0.8333, 0.1083], ["Si", 0.1667, 1.0, 0.1083], ["Si", 0.3333, 0.3333, 0.1083], ["Si", 0.5, 0.6667, 0.1083], ["Si", 0.5, 0.1667, 0.1083], ["Si", 0.6667, 0.5, 0.1083], ["Si", 0.8333, 0.8333, 0.1083], ["Si", 0.6667, 1.0, 0.1083], ["Si", 0.8333, 0.3333, 0.1083], ["Si", 0.0, 0.6667, 0.1083], ["Si", 0.0, 0.1667, 0.1083], ["C", 0.1667, 0.6667, 0.1219], ["C", 0.3333, 0.0, 0.1219], ["C", 0.1667, 0.1667, 0.1219], ["C", 0.3333, 0.5, 0.1219], ["C", 0.5, 0.8333, 0.1219], ["C", 0.5, 0.3333, 0.1219], ["C", 0.6667, 0.6667, 0.1219], ["C", 0.8333, 0.0, 0.1219], ["C", 0.6667, 0.1667, 0.1219], ["C", 0.8333, 0.5, 0.1219], ["C", 0.0, 0.8333, 0.1219], ["C", 0.0, 0.3333, 0.1219], ["Si", 0.1667, 0.6667, 0.1625], ["Si", 0.3333, 0.0, 0.1625], ["Si", 0.1667, 0.1667, 0.1625], ["Si", 0.3333, 0.5, 0.1625], ["Si", 0.5, 0.8333, 0.1625], ["Si", 0.5, 0.3333, 0.1625], ["Si", 0.6667, 0.6667, 0.1625], ["Si", 0.8333, 0.0, 0.1625], ["Si", 0.6667, 0.1667, 0.1625], ["Si", 0.8333, 0.5, 0.1625], ["Si", 0.0, 0.8333, 0.1625], ["Si", 0.0, 0.3333, 0.1625], ["C", 1.0, 0.5, 0.1759], ["C", 0.1667, 0.8333, 0.1759], ["C", 0.0, 0.0, 0.1759], ["C", 0.1667, 0.3333, 0.1759], ["C", 0.3333, 0.6667, 0.1759], ["C", 0.3333, 0.1667, 0.1759], ["C", 0.5, 0.5, 0.1759], ["C", 0.6667, 0.8333, 0.1759], ["C", 0.5, 1.0, 0.1759], ["C", 0.6667, 0.3333, 0.1759], ["C", 0.8333, 0.6667, 0.1759], ["C", 0.8333, 0.1667, 0.1759], ["Si", 1.0, 0.5, 0.2166], ["Si", 0.1667, 0.8333, 0.2166], ["Si", 0.0, 0.0, 0.2166], ["Si", 0.1667, 0.3333, 0.2166], ["Si", 0.3333, 0.6667, 0.2166], ["Si", 0.3333, 0.1667, 0.2166], ["Si", 0.5, 0.5, 0.2166], ["Si", 0.6667, 0.8333, 0.2166], ["Si", 0.5, 1.0, 0.2166], ["Si", 0.6667, 0.3333, 0.2166], ["Si", 0.8333, 0.6667, 0.2166], ["Si", 0.8333, 0.1667, 0.2166], ["C", 0.1667, 0.6667, 0.2302], ["C", 0.3333, 0.0, 0.2302], ["C", 0.1667, 0.1667, 0.2302], ["C", 0.3333, 0.5, 0.2302], ["C", 0.5, 0.8333, 0.2302], ["C", 0.5, 0.3333, 0.2302], ["C", 0.6667, 0.6667, 0.2302], ["C", 0.8333, 0.0, 0.2302], ["C", 0.6667, 0.1667, 0.2302], ["C", 0.8333, 0.5, 0.2302], ["C", 0.0, 0.8333, 0.2302], ["C", 0.0, 0.3333, 0.2302], ["H", 0.1667, 0.6667, 0.2532], ["H", 0.3333, 0.0, 0.2532], ["H", 0.1667, 0.1667, 0.2532], ["H", 0.3333, 0.5, 0.2532], ["H", 0.5, 0.8333, 0.2532], ["H", 0.5, 0.3333, 0.2532], ["H", 0.6667, 0.6667, 0.2532], ["H", 0.8333, 0.0, 0.2532], ["H", 0.6667, 0.1667, 0.2532], ["H", 0.8333, 0.5, 0.2532], ["H", 0.0, 0.8333, 0.2532], ["H", 0.0, 0.3333, 0.2532], ["O", 0.6627, 0.9174, 0.6786], ["O", 0.5443, 0.8982, 0.8591], ["Sc", 0.9151, 0.2584, 0.7639], ["O", 0.5486, 0.2273, 0.9107], ["Sc", 0.1549, 0.9249, 0.8242], ["O", 0.0513, 0.4821, 0.6776], ["O", 0.1819, 0.6688, 0.9187], ["Sc", 0.9393, 0.5459, 0.712], ["O", 0.6837, 0.347, 0.6263], ["O", 0.4291, 0.6238, 0.9129], ["Zr", 0.2322, 0.5207, 0.9313], ["O", 0.0585, 0.7326, 0.6801], ["O", 0.6112, 0.5967, 0.855], ["O", 0.8447, 0.5525, 0.7513], ["Sc", 0.5457, 0.7207, 0.8755], ["O", 0.4852, 0.3489, 0.7386], ["O", 0.6998, 0.1665, 0.7574], ["O", 0.2596, 0.0282, 0.6883], ["O", 0.0698, 0.3646, 0.9088], ["Sc", 0.8324, 0.0197, 0.6495], ["Sc", 0.4169, 0.0479, 0.6556], ["O", 0.161, 0.6997, 0.8151], ["O", 0.4323, 0.3153, 0.8568], ["O", 0.732, 0.8122, 0.9002], ["Sc", 0.7407, 0.1299, 0.7095], ["O", 0.6918, 0.2592, 0.8616], ["Sc", 0.6194, 0.4161, 0.876], ["O", 0.4837, 0.9639, 0.9124], ["O", 0.8728, 0.197, 0.6758], ["Sc", 0.1696, 0.6556, 0.6521], ["O", 0.1748, 0.8485, 0.9637], ["Zr", 0.498, 0.7356, 0.6576], ["O", 0.6121, 0.6398, 0.7341], ["O", 0.6531, 0.923, 0.7319], ["Sc", 0.6472, 0.5125, 0.7601], ["O", 0.3484, 0.5429, 0.6762], ["Sc", 0.1436, 0.4913, 0.8209], ["O", 0.0266, 0.9797, 0.8474], ["O", 0.1659, 0.3359, 0.6238], ["Sc", 0.938, 0.9101, 0.8875], ["O", 0.4948, 0.4965, 0.626], ["O", 0.6113, 0.5022, 0.9139], ["O", 0.6583, 0.8288, 0.9647], ["Sc", 0.5126, 0.0625, 0.8718], ["O", 0.9957, 0.0222, 0.9652], ["Sc", 0.3038, 0.3297, 0.6508], ["O", 0.1573, 0.2347, 0.6818], ["O", 0.7988, 0.1601, 0.9088], ["Sc", 0.0359, 0.6435, 0.7753], ["O", 0.817, 0.1641, 0.9649], ["Zr", 0.6386, 0.1356, 0.9361], ["Zr", 0.0262, 0.9939, 0.7683], ["Sc", 0.0816, 0.0591, 0.7054], ["O", 0.0561, 0.0869, 0.911], ["O", 0.2253, 0.3642, 0.8066], ["O", 0.8321, 0.1787, 0.623], ["Sc", 0.9773, 0.1872, 0.9352], ["O", 0.3541, 0.818, 0.6738], ["O", 0.1626, 0.8268, 0.6259], ["Sc", 0.5092, 0.3429, 0.9408], ["O", 0.7877, 0.4584, 0.6783], ["O", 0.323, 0.1636, 0.9625], ["Sc", 0.435, 0.4625, 0.8315], ["O", 0.6639, 0.8395, 0.6249], ["O", 0.3377, 0.9666, 0.8451], ["O", 0.4954, 0.9973, 0.9672], ["O", 0.5017, 0.4461, 0.7914], ["O", 0.2031, 0.1152, 0.7428], ["Sc", 0.973, 0.6281, 0.9302], ["O", 0.0187, 0.8229, 0.7884], ["Sc", 0.4437, 0.4875, 0.7091], ["O", 0.4685, 0.3515, 0.6799], ["Zr", 0.5368, 0.9663, 0.7595], ["O", 0.8291, 0.6647, 0.6266], ["O", 0.0108, 0.3196, 0.8459], ["O", 0.9147, 0.9201, 0.6776], ["O", 0.9452, 0.1077, 0.7897], ["O", 0.8804, 0.4951, 0.8958], ["Sc", 0.1297, 0.9978, 0.9401], ["O", 0.9258, 0.8741, 0.7321], ["Sc", 0.6421, 0.6818, 0.9358], ["O", 0.0053, 0.5104, 0.9626], ["Sc", 0.0909, 0.3487, 0.7054], ["O", 0.3392, 0.1668, 0.6274], ["O", 0.3385, 0.6751, 0.6244], ["Sc", 0.9937, 0.8268, 0.6494], ["O", 0.6513, 0.3091, 0.9643], ["Zr", 0.8614, 0.3528, 0.6527], ["O", 0.8267, 0.6639, 0.9612], ["O", 0.2629, 0.411, 0.735], ["Sc", 0.3777, 0.8051, 0.8306], ["Sc", 0.0712, 0.1715, 0.8253], ["O", 0.0285, 0.827, 0.9126], ["O", 0.0116, 0.4437, 0.7857], ["Sc", 0.431, 0.1767, 0.7137], ["Sc", 0.6482, 0.4938, 0.6551], ["O", 0.5698, 0.1425, 0.6884], ["O", 0.005, 0.5052, 0.6236], ["O", 0.5041, 0.0005, 0.6243], ["O", 0.1585, 0.3414, 0.9626], ["Zr", 0.741, 0.8181, 0.7098], ["O", 0.391, 0.9863, 0.736], ["O", 0.1268, 0.6837, 0.7358], ["O", 0.3501, 0.6053, 0.8425], ["O", 0.1922, 0.1032, 0.8003], ["Sc", 0.2397, 0.8399, 0.7076], ["Sc", 0.3116, 0.3136, 0.7691], ["O", 0.9644, 0.1467, 0.7288], ["O", 0.631, 0.6569, 0.6779], ["O", 0.4976, 0.5021, 0.9647], ["O", 0.9136, 0.3527, 0.7246], ["Zr", 0.8882, 0.3273, 0.8799], ["Sc", 0.3397, 0.8355, 0.9405], ["O", 0.4747, 0.855, 0.7935], ["O", 0.3319, 0.6732, 0.9658], ["O", 0.9865, 0.9905, 0.6246]]}, "structure_after_r2scan": {"lattice_angstrom": [[9.228, 5.328, 0.0], [-9.228, 5.328, 0.0], [0.0, 0.0, 46.493]], "sites_fractional": [["Si", 0.0016, 0.4994, 0.5882], ["Si", 0.1676, 0.8312, 0.5893], ["Si", 0.0, 0.9987, 0.5892], ["Si", 0.166, 0.3331, 0.5895], ["Si", 0.3368, 0.6663, 0.5891], ["Si", 0.3331, 0.1666, 0.5906], ["Si", 0.5008, 0.5007, 0.5902], ["Si", 0.6665, 0.8338, 0.5895], ["Si", 0.4995, 0.0013, 0.5911], ["Si", 0.6675, 0.3308, 0.5906], ["Si", 0.8333, 0.6654, 0.5901], ["Si", 0.8334, 0.1674, 0.5884], ["C", 0.1691, 0.666, 0.5759], ["C", 0.3328, 0.9999, 0.5768], ["C", 0.1669, 0.1658, 0.5764], ["C", 0.3349, 0.4996, 0.576], ["C", 0.5009, 0.8351, 0.5764], ["C", 0.5015, 0.3333, 0.5772], ["C", 0.6675, 0.6668, 0.5766], ["C", 0.8336, 0.9999, 0.576], ["C", 0.6659, 0.1661, 0.5762], ["C", 0.8328, 0.4989, 0.5766], ["C", 0.0001, 0.8313, 0.5763], ["C", 0.0002, 0.3331, 0.5753], ["Si", 0.1673, 0.6666, 0.5352], ["Si", 0.3332, 0.0001, 0.5358], ["Si", 0.1668, 0.1663, 0.5356], ["Si", 0.3338, 0.4999, 0.5354], ["Si", 0.5002, 0.834, 0.5356], ["Si", 0.5003, 0.3332, 0.5359], ["Si", 0.6667, 0.6665, 0.5356], ["Si", 0.8332, 0.9999, 0.5353], ["Si", 0.666, 0.1665, 0.5355], ["Si", 0.8327, 0.4995, 0.5355], ["Si", 0.9999, 0.8328, 0.5355], ["Si", 0.0001, 0.3332, 0.535], ["C", 0.1667, 0.5, 0.5218], ["C", 0.3333, 0.8333, 0.5218], ["C", 0.1667, 1.0, 0.5218], ["C", 0.3333, 0.3333, 0.5218], ["C", 0.5, 0.6667, 0.5218], ["C", 0.5, 0.1667, 0.5218], ["C", 0.6667, 0.5, 0.5218], ["C", 0.8333, 0.8333, 0.5218], ["C", 0.6667, 1.0, 0.5218], ["C", 0.8333, 0.3333, 0.5218], ["C", 0.0, 0.6667, 0.5218], ["C", 0.0, 0.1667, 0.5218], ["Si", 0.1667, 0.5, 0.4811], ["Si", 0.3333, 0.8333, 0.4811], ["Si", 0.1667, 1.0, 0.4811], ["Si", 0.3333, 0.3333, 0.4811], ["Si", 0.5, 0.6667, 0.4811], ["Si", 0.5, 0.1667, 0.4811], ["Si", 0.6667, 0.5, 0.4811], ["Si", 0.8333, 0.8333, 0.4811], ["Si", 0.6667, 1.0, 0.4811], ["Si", 0.8333, 0.3333, 0.4811], ["Si", 0.0, 0.6667, 0.4811], ["Si", 0.0, 0.1667, 0.4811], ["C", 0.1667, 0.6667, 0.4676], ["C", 0.3333, 0.0, 0.4676], ["C", 0.1667, 0.1667, 0.4676], ["C", 0.3333, 0.5, 0.4676], ["C", 0.5, 0.8333, 0.4676], ["C", 0.5, 0.3333, 0.4676], ["C", 0.6667, 0.6667, 0.4676], ["C", 0.8333, 0.0, 0.4676], ["C", 0.6667, 0.1667, 0.4676], ["C", 0.8333, 0.5, 0.4676], ["C", 0.0, 0.8333, 0.4676], ["C", 0.0, 0.3333, 0.4676], ["Si", 0.1667, 0.6667, 0.4269], ["Si", 0.3333, 0.0, 0.4269], ["Si", 0.1667, 0.1667, 0.4269], ["Si", 0.3333, 0.5, 0.4269], ["Si", 0.5, 0.8333, 0.4269], ["Si", 0.5, 0.3333, 0.4269], ["Si", 0.6667, 0.6667, 0.4269], ["Si", 0.8333, 0.0, 0.4269], ["Si", 0.6667, 0.1667, 0.4269], ["Si", 0.8333, 0.5, 0.4269], ["Si", 0.0, 0.8333, 0.4269], ["Si", 0.0, 0.3333, 0.4269], ["C", 1.0, 0.5, 0.4135], ["C", 0.1667, 0.8333, 0.4135], ["C", 0.0, 0.0, 0.4135], ["C", 0.1667, 0.3333, 0.4135], ["C", 0.3333, 0.6667, 0.4135], ["C", 0.3333, 0.1667, 0.4135], ["C", 0.5, 0.5, 0.4135], ["C", 0.6667, 0.8333, 0.4135], ["C", 0.5, 1.0, 0.4135], ["C", 0.6667, 0.3333, 0.4135], ["C", 0.8333, 0.6667, 0.4135], ["C", 0.8333, 0.1667, 0.4135], ["Si", 1.0, 0.5, 0.3728], ["Si", 0.1667, 0.8333, 0.3728], ["Si", 0.0, 0.0, 0.3728], ["Si", 0.1667, 0.3333, 0.3728], ["Si", 0.3333, 0.6667, 0.3728], ["Si", 0.3333, 0.1667, 0.3728], ["Si", 0.5, 0.5, 0.3728], ["Si", 0.6667, 0.8333, 0.3728], ["Si", 0.5, 1.0, 0.3728], ["Si", 0.6667, 0.3333, 0.3728], ["Si", 0.8333, 0.6667, 0.3728], ["Si", 0.8333, 0.1667, 0.3728], ["C", 0.1667, 0.6667, 0.3592], ["C", 0.3333, 0.0, 0.3592], ["C", 0.1667, 0.1667, 0.3592], ["C", 0.3333, 0.5, 0.3592], ["C", 0.5, 0.8333, 0.3592], ["C", 0.5, 0.3333, 0.3592], ["C", 0.6667, 0.6667, 0.3592], ["C", 0.8333, 0.0, 0.3592], ["C", 0.6667, 0.1667, 0.3592], ["C", 0.8333, 0.5, 0.3592], ["C", 0.0, 0.8333, 0.3592], ["C", 0.0, 0.3333, 0.3592], ["H", 0.1667, 0.6667, 0.3362], ["H", 0.3333, 0.0, 0.3362], ["H", 0.1667, 0.1667, 0.3362], ["H", 0.3333, 0.5, 0.3362], ["H", 0.5, 0.8333, 0.3362], ["H", 0.5, 0.3333, 0.3362], ["H", 0.6667, 0.6667, 0.3362], ["H", 0.8333, 0.0, 0.3362], ["H", 0.6667, 0.1667, 0.3362], ["H", 0.8333, 0.5, 0.3362], ["H", 0.0, 0.8333, 0.3362], ["H", 0.0, 0.3333, 0.3362], ["Si", 0.9992, 0.5007, 0.998], ["Si", 0.1673, 0.8343, 0.9998], ["Si", 0.9966, 0.0026, 0.0005], ["Si", 0.1654, 0.3347, 0.999], ["Si", 0.3334, 0.6675, 0.0012], ["Si", 0.3306, 0.1658, 0.9988], ["Si", 0.4999, 0.5012, 0.9998], ["Si", 0.6648, 0.8325, 0.9993], ["Si", 0.4994, 0.9992, 0.0024], ["Si", 0.6656, 0.3299, 0.0001], ["Si", 0.8317, 0.6659, 0.9972], ["Si", 0.8308, 0.1658, 0.0006], ["C", 0.1652, 0.667, 0.0132], ["C", 0.332, 0.0011, 0.0135], ["C", 0.1664, 0.1685, 0.0129], ["C", 0.3323, 0.4994, 0.0131], ["C", 0.4995, 0.8328, 0.0143], ["C", 0.4984, 0.3321, 0.0126], ["C", 0.6672, 0.6666, 0.0129], ["C", 0.8306, 0.9997, 0.0137], ["C", 0.666, 0.1663, 0.0144], ["C", 0.8321, 0.4997, 0.012], ["C", 0.9987, 0.8337, 0.012], ["C", 0.9991, 0.3341, 0.0127], ["Si", 0.166, 0.6666, 0.0539], ["Si", 0.3326, 0.0003, 0.0542], ["Si", 0.1669, 0.1674, 0.0538], ["Si", 0.333, 0.4996, 0.054], ["Si", 0.5001, 0.8329, 0.0545], ["Si", 0.4995, 0.3329, 0.0537], ["Si", 0.6672, 0.6666, 0.0536], ["Si", 0.8326, 0.9997, 0.0541], ["Si", 0.6669, 0.1668, 0.0546], ["Si", 0.8331, 0.5001, 0.0533], ["Si", 0.9993, 0.8328, 0.0535], ["Si", 1.0, 0.3336, 0.0536], ["C", 0.1667, 0.5, 0.0676], ["C", 0.3333, 0.8333, 0.0676], ["C", 0.1667, 1.0, 0.0676], ["C", 0.3333, 0.3333, 0.0676], ["C", 0.5, 0.6667, 0.0676], ["C", 0.5, 0.1667, 0.0676], ["C", 0.6667, 0.5, 0.0676], ["C", 0.8333, 0.8333, 0.0676], ["C", 0.6667, 1.0, 0.0676], ["C", 0.8333, 0.3333, 0.0676], ["C", 0.0, 0.6667, 0.0676], ["C", 0.0, 0.1667, 0.0676], ["Si", 0.1667, 0.5, 0.1083], ["Si", 0.3333, 0.8333, 0.1083], ["Si", 0.1667, 1.0, 0.1083], ["Si", 0.3333, 0.3333, 0.1083], ["Si", 0.5, 0.6667, 0.1083], ["Si", 0.5, 0.1667, 0.1083], ["Si", 0.6667, 0.5, 0.1083], ["Si", 0.8333, 0.8333, 0.1083], ["Si", 0.6667, 1.0, 0.1083], ["Si", 0.8333, 0.3333, 0.1083], ["Si", 0.0, 0.6667, 0.1083], ["Si", 0.0, 0.1667, 0.1083], ["C", 0.1667, 0.6667, 0.1219], ["C", 0.3333, 0.0, 0.1219], ["C", 0.1667, 0.1667, 0.1219], ["C", 0.3333, 0.5, 0.1219], ["C", 0.5, 0.8333, 0.1219], ["C", 0.5, 0.3333, 0.1219], ["C", 0.6667, 0.6667, 0.1219], ["C", 0.8333, 0.0, 0.1219], ["C", 0.6667, 0.1667, 0.1219], ["C", 0.8333, 0.5, 0.1219], ["C", 0.0, 0.8333, 0.1219], ["C", 0.0, 0.3333, 0.1219], ["Si", 0.1667, 0.6667, 0.1625], ["Si", 0.3333, 0.0, 0.1625], ["Si", 0.1667, 0.1667, 0.1625], ["Si", 0.3333, 0.5, 0.1625], ["Si", 0.5, 0.8333, 0.1625], ["Si", 0.5, 0.3333, 0.1625], ["Si", 0.6667, 0.6667, 0.1625], ["Si", 0.8333, 0.0, 0.1625], ["Si", 0.6667, 0.1667, 0.1625], ["Si", 0.8333, 0.5, 0.1625], ["Si", 0.0, 0.8333, 0.1625], ["Si", 0.0, 0.3333, 0.1625], ["C", 1.0, 0.5, 0.1759], ["C", 0.1667, 0.8333, 0.1759], ["C", 0.0, 0.0, 0.1759], ["C", 0.1667, 0.3333, 0.1759], ["C", 0.3333, 0.6667, 0.1759], ["C", 0.3333, 0.1667, 0.1759], ["C", 0.5, 0.5, 0.1759], ["C", 0.6667, 0.8333, 0.1759], ["C", 0.5, 1.0, 0.1759], ["C", 0.6667, 0.3333, 0.1759], ["C", 0.8333, 0.6667, 0.1759], ["C", 0.8333, 0.1667, 0.1759], ["Si", 1.0, 0.5, 0.2166], ["Si", 0.1667, 0.8333, 0.2166], ["Si", 0.0, 0.0, 0.2166], ["Si", 0.1667, 0.3333, 0.2166], ["Si", 0.3333, 0.6667, 0.2166], ["Si", 0.3333, 0.1667, 0.2166], ["Si", 0.5, 0.5, 0.2166], ["Si", 0.6667, 0.8333, 0.2166], ["Si", 0.5, 1.0, 0.2166], ["Si", 0.6667, 0.3333, 0.2166], ["Si", 0.8333, 0.6667, 0.2166], ["Si", 0.8333, 0.1667, 0.2166], ["C", 0.1667, 0.6667, 0.2302], ["C", 0.3333, 0.0, 0.2302], ["C", 0.1667, 0.1667, 0.2302], ["C", 0.3333, 0.5, 0.2302], ["C", 0.5, 0.8333, 0.2302], ["C", 0.5, 0.3333, 0.2302], ["C", 0.6667, 0.6667, 0.2302], ["C", 0.8333, 0.0, 0.2302], ["C", 0.6667, 0.1667, 0.2302], ["C", 0.8333, 0.5, 0.2302], ["C", 0.0, 0.8333, 0.2302], ["C", 0.0, 0.3333, 0.2302], ["H", 0.1667, 0.6667, 0.2532], ["H", 0.3333, 0.0, 0.2532], ["H", 0.1667, 0.1667, 0.2532], ["H", 0.3333, 0.5, 0.2532], ["H", 0.5, 0.8333, 0.2532], ["H", 0.5, 0.3333, 0.2532], ["H", 0.6667, 0.6667, 0.2532], ["H", 0.8333, 0.0, 0.2532], ["H", 0.6667, 0.1667, 0.2532], ["H", 0.8333, 0.5, 0.2532], ["H", 0.0, 0.8333, 0.2532], ["H", 0.0, 0.3333, 0.2532], ["O", 0.6699, 0.8967, 0.679], ["O", 0.5622, 0.8934, 0.8606], ["Sc", 0.9422, 0.254, 0.7646], ["O", 0.5595, 0.2274, 0.9106], ["Sc", 0.1782, 0.9242, 0.8239], ["O", 0.069, 0.4753, 0.6772], ["O", 0.1897, 0.6631, 0.919], ["Sc", 0.9607, 0.5405, 0.7118], ["O", 0.6744, 0.3299, 0.6271], ["O", 0.4407, 0.6188, 0.9129], ["Zr", 0.2454, 0.518, 0.9316], ["O", 0.0768, 0.7337, 0.68], ["O", 0.6355, 0.5928, 0.8557], ["O", 0.8718, 0.5483, 0.7515], ["Sc", 0.5629, 0.714, 0.8763], ["O", 0.5163, 0.3433, 0.7383], ["O", 0.7236, 0.1613, 0.7586], ["O", 0.2946, 0.0296, 0.6884], ["O", 0.0803, 0.3608, 0.9094], ["Sc", 0.8364, 0.0095, 0.6499], ["Sc", 0.4683, 0.1329, 0.6549], ["O", 0.1876, 0.6956, 0.8146], ["O", 0.4546, 0.3113, 0.8571], ["O", 0.7474, 0.8091, 0.9011], ["Sc", 0.76, 0.1337, 0.7107], ["O", 0.71, 0.2545, 0.8615], ["Sc", 0.6411, 0.4133, 0.8775], ["O", 0.491, 0.9627, 0.9127], ["O", 0.8874, 0.1855, 0.6766], ["Sc", 0.1777, 0.6552, 0.651], ["O", 0.1777, 0.8442, 0.9638], ["Zr", 0.5043, 0.716, 0.658], ["O", 0.6375, 0.6324, 0.7344], ["O", 0.6937, 0.9275, 0.7328], ["Sc", 0.6739, 0.5071, 0.7605], ["O", 0.3636, 0.5158, 0.6772], ["Sc", 0.1698, 0.4881, 0.8209], ["O", 0.0511, 0.9787, 0.8476], ["O", 0.1674, 0.3352, 0.624], ["Sc", 0.9517, 0.9066, 0.8873], ["O", 0.5041, 0.5044, 0.6261], ["O", 0.6261, 0.5013, 0.9147], ["O", 0.6611, 0.8274, 0.9647], ["Sc", 0.5302, 0.0597, 0.872], ["O", 0.9985, 0.0192, 0.9653], ["Sc", 0.3122, 0.3355, 0.6504], ["O", 0.1749, 0.2283, 0.6823], ["O", 0.8078, 0.1583, 0.9092], ["Sc", 0.0643, 0.6414, 0.7747], ["O", 0.8215, 0.1631, 0.9651], ["Zr", 0.6461, 0.1344, 0.9365], ["Zr", 0.0542, 0.9958, 0.7678], ["Sc", 0.1085, 0.055, 0.7053], ["O", 0.0627, 0.0827, 0.9112], ["O", 0.2515, 0.3612, 0.8069], ["O", 0.8353, 0.1719, 0.6237], ["Sc", 0.9829, 0.183, 0.9361], ["O", 0.3588, 0.7683, 0.6769], ["O", 0.159, 0.8157, 0.6248], ["Sc", 0.5129, 0.3396, 0.9405], ["O", 0.8096, 0.4611, 0.6773], ["O", 0.3248, 0.1618, 0.9626], ["Sc", 0.4612, 0.4594, 0.8321], ["O", 0.6658, 0.837, 0.625], ["O", 0.3604, 0.9637, 0.8442], ["O", 0.4986, 0.9965, 0.9671], ["O", 0.5273, 0.4414, 0.7915], ["O", 0.2399, 0.1075, 0.7426], ["Sc", 0.9806, 0.6241, 0.9305], ["O", 0.0479, 0.8237, 0.7876], ["Sc", 0.4752, 0.474, 0.7086], ["O", 0.4871, 0.3324, 0.6758], ["Zr", 0.5692, 0.9569, 0.7607], ["O", 0.8335, 0.6622, 0.6262], ["O", 0.0328, 0.3172, 0.846], ["O", 0.9317, 0.9187, 0.6779], ["O", 0.9671, 0.1012, 0.7906], ["O", 0.8892, 0.4895, 0.8956], ["Sc", 0.1349, 0.9951, 0.9408], ["O", 0.9509, 0.8748, 0.732], ["Sc", 0.658, 0.6813, 0.9372], ["O", 0.0041, 0.5081, 0.9631], ["Sc", 0.1271, 0.353, 0.7067], ["O", 0.3398, 0.1758, 0.6262], ["O", 0.3438, 0.6688, 0.6246], ["Sc", 0.0026, 0.8227, 0.6489], ["O", 0.6533, 0.307, 0.9644], ["Zr", 0.8799, 0.3456, 0.6539], ["O", 0.8311, 0.665, 0.9616], ["O", 0.3006, 0.4123, 0.7355], ["Sc", 0.4019, 0.8014, 0.831], ["Sc", 0.0938, 0.1683, 0.8258], ["O", 0.0397, 0.8241, 0.9128], ["O", 0.0423, 0.4424, 0.785], ["Sc", 0.4464, 0.1531, 0.7186], ["Sc", 0.6673, 0.4938, 0.6536], ["O", 0.6027, 0.1537, 0.6912], ["O", 0.0056, 0.4998, 0.6238], ["O", 0.4963, 0.0121, 0.626], ["O", 0.162, 0.3395, 0.963], ["Zr", 0.7613, 0.8105, 0.7097], ["O", 0.4178, 0.9661, 0.7368], ["O", 0.149, 0.6747, 0.7346], ["O", 0.3743, 0.6015, 0.8429], ["O", 0.2173, 0.1033, 0.8001], ["Sc", 0.2653, 0.8301, 0.706], ["Sc", 0.3388, 0.3121, 0.7697], ["O", 0.0185, 0.1587, 0.7328], ["O", 0.646, 0.6422, 0.6787], ["O", 0.5013, 0.4988, 0.9645], ["O", 0.9368, 0.3447, 0.7246], ["Zr", 0.9055, 0.3245, 0.8801], ["Sc", 0.3445, 0.8332, 0.9406], ["O", 0.5108, 0.8495, 0.7951], ["O", 0.3355, 0.6709, 0.9658], ["O", 0.9888, 0.9842, 0.6245]]}, "definitions": "The barrier for holes is the channel's valence edge less the insulator's, and that for electrons is the insulator's conduction edge less the channel's. By our own rule, the glass's valence edge passes over one filled level for every 20 anions, which in oxides usually puts it 0.2 to 0.7 eV under the highest, and with nitrogen can put it further. Its conduction edge passes over up to as many empty levels that are spread over fewer than ten atoms.", "run_times": ["r²SCAN and HSE06 on the channel's crystal (8 atoms): 8 s on 16 vCPUs (Intel Xeon).", "melt, quench and vibrations of the glass with PET-MAD, 6 runs (104 atoms): 4,457 to 4,699 s each on 4 vCPUs (AMD EPYC).", "r²SCAN relaxation of the glass in the DFT code, 6 runs (104 atoms): 127 to 470 s each on 16 vCPUs (AMD EPYC, Intel Xeon).", "levels of the glass in the DFT code, once with HSE06 and twice with dielectric-dependent PBE0, 6 runs (104 atoms): 220 to 714 s each on 16 vCPUs (AMD EPYC, Intel Xeon).", "melt and quench of the insulator on the channel with PET-MAD, 10 runs (284 atoms): 745 to 1,424 s each on 16 vCPUs (AMD EPYC, Intel Xeon).", "r²SCAN relaxation of the stack in the DFT code, 10 runs (380 atoms): 248 to 356 s each on 16 vCPUs (AMD EPYC, Intel Xeon)."]}